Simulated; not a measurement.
{"step": "Si–N + NH₃ → Si–NH₂ + H–N", "site": "one of the stack's own Si–N bonds", "place": "0.3 Å into the amorphous SiO₂ from interface 1, the Si face, (0001), of 4H-SiC under nitrided SiO₂", "stack": "nitrided SiO₂ on the polar faces of 4H-SiC", "series": ["the reactions of one bond (at Si171–N189, one of the stack's own Si–N bonds) in a stack of nitrided SiO₂ on the polar faces of 4H-SiC, by the reagent"], "model": "The clean cell has 283 atoms and is 11.1 × 11.1 Å in the plane. It repeats 15 Å of 4H-SiC and 12 Å of amorphous SiO₂, with no vacuum. In the plane the 4H-SiC has r²SCAN's lattice constant (a = 3.078 Å). The film is one small, fully bonded network of about 2.3 g/cm³, which stands in for the glass. It has five N atoms near interface 1, but its band edges and permittivity are taken as the pure oxide's. Interface 1 has six Si–O and five Si–N bonds to the film, with one C adatom on three Si. Interface 2 has three C–Si and three C–O bonds to the film, with eight threefold N atoms in place of C. The cell is one of 48 networks that were annealed by switching bonds under a model of springs, with three H atoms on chosen sorts of site. The learned potential PET-MAD relaxed the lowest, and r²SCAN chose among eight for a low energy, a clean gap, a small field in the channel and a usual density. The cell was aged until 47 anneals and pushes with PET-MAD proposed nothing that r²SCAN put 0.01 eV lower. r²SCAN then relaxed its atoms and its period. A real interface has many local structures, and this is only one.", "method": "Plane-wave PAW DFT in our DFT code, with waves that fade out about a cutoff of 510 eV and end at 561, the one k-point (¼, ¼, ¼) and 0.01 eV of Gaussian smearing. A model of springs sketched routes for this step, with its possible partners and the sides from which they meet. PET-MAD and another learned potential followed those, and proposed 2 routes. The meta-GGA r²SCAN took a single point at each one's top, and relaxed the ends of the lowest 1, with all atoms free in a fixed lattice. It ran a climbing-image nudged elastic band of five inner images on 1 of them. The screened hybrid HSE06 then relaxed that route's ends and band again. The values in the double range-separated hybrid HISS are single points on HSE06's structures. The values in r²SCAN+rVV10 and the GGA RPBE are single points on r²SCAN's structures. The periodic images of each stage's fitted dipole are removed by this study's own model of layered dielectrics. Every functional's start, top and end were solved with a search for lower electronic states. This is one step at one site of one model, and another mechanism can be lower. The energies have no vibrations, tunnelling or temperature.", "known_errors": "Against 10 measured activation energies of H₂'s reaction with dangling bonds and of the H's loss, with zero-point terms, HSE06 was 0.35 eV off on average (16% of their size). That missed our marks, but beat predicting no change between like cases. The others' mean misses were: HISS 0.36 eV (17%), r²SCAN 0.39 eV (18%). At the Si and Ge of a channel, its barriers counted from H₂ in the gas were on average 0.33 eV too low (21%), and its energies to free an H atom 0.48 eV too high (18%). Some of the measured barriers count from H₂ dissolved in the oxide, which could move that first error by 0.1 eV (6%) either way. Those are all in Si, SiGe, SiC or SiO₂, and no other material's, passivant's or step's energy was checked. In 162 cases drawn at random, a wider search from another seed found a top over 0.1 eV lower in r²SCAN for 11, by up to 1.05 eV (65% of its barrier). In 124 cases, VASP's r²SCAN barrier on the same structures differed by 0.01 eV on average (0.9%).", "notes": ["In HSE06 the path passes a well of at least 0.61 eV, so it is more than one step, and only one of its tops was climbed.", "In r²SCAN the path passes a well of at least 0.70 eV, so it is more than one step, and only one of its tops was climbed."], "conventions": "The reaction energy is the end's less the start's. Each is this route's own local minimum, with the reactants or the products side by side, and their lowest form can lie well under it. Atoms keep their numbers in the clean stack, but for added ones and the site's own H, which follow those, and z runs across the layers. Each near atom is given in one periodic image, so a bond may cross the cell's edge. An IAO charge is an atom's charge in our DFT code's intrinsic atomic orbitals.", "bonds_in_HSE06": {"broken": ["Si171–N189", "N284–H287"], "formed": ["Si171–N284", "N189–H287"]}, "barrier_eV": {"HSE06": 3.11, "HISS": 3.36, "r²SCAN": 3.03, "r²SCAN+rVV10": 2.99, "RPBE": 2.71}, "reverse_barrier_eV": {"HSE06": 0.84, "HISS": 0.91, "r²SCAN": 0.83, "r²SCAN+rVV10": 0.82, "RPBE": 0.78}, "reaction_energy_eV": {"HSE06": 2.27, "HISS": 2.45, "r²SCAN": 2.2, "r²SCAN+rVV10": 2.17, "RPBE": 1.93}, "eV over the neutral site alone and NH₃ in the gas": {"start": {"HSE06": 0.24, "HISS": 0.05, "r²SCAN": 0.11, "r²SCAN+rVV10": -0.14, "RPBE": 1.16}, "top": {"HSE06": 3.35, "HISS": 3.41, "r²SCAN": 3.14, "r²SCAN+rVV10": 2.85, "RPBE": 3.86}, "end": {"HSE06": 2.51, "HISS": 2.5, "r²SCAN": 2.31, "r²SCAN+rVV10": 2.03, "RPBE": 3.08}}, "agreement_of_the_functionals": {"spread_of_the_barrier": "0.65 eV, or 21% of HSE06's barrier", "all_give_the_reaction_energy_one_sign": true}, "paths": {"HSE06": {"distance_along_it_angstrom": [0.0, 2.01, 3.61, 5.3, 7.24, 9.28, 11.17], "uncorrected_energy_eV": [0.0, 0.58, -0.02, 0.48, 1.49, 3.12, 2.29], "lengths_angstrom": {"Si171–N189": [1.75, 1.71, 1.69, 1.71, 1.84, 2.49, 3.66], "Si171–N284": [3.71, 3.55, 3.7, 3.52, 3.01, 2.03, 1.87], "N189–H287": [2.87, 1.86, 1.02, 1.01, 1.02, 1.01, 1.01], "N284–H287": [1.01, 1.02, 1.72, 1.95, 2.21, 2.37, 2.58]}}, "r²SCAN": {"distance_along_it_angstrom": [0.0, 1.97, 3.45, 5.22, 7.28, 9.22, 11.09], "uncorrected_energy_eV": [0.0, 0.71, 0.01, 0.5, 1.48, 3.03, 2.22], "lengths_angstrom": {"Si171–N189": [1.75, 1.69, 1.69, 1.72, 1.87, 2.51, 3.65], "Si171–N284": [3.7, 3.55, 3.7, 3.51, 3.0, 2.06, 1.87], "N189–H287": [2.85, 1.84, 1.02, 1.01, 1.02, 1.02, 1.01], "N284–H287": [1.01, 1.03, 1.72, 1.95, 2.23, 2.37, 2.57]}}}, "hydrogen's_vibrations_in_r²SCAN": {"moving_atoms_with_all_others_held": ["H287"], "harmonic_modes_per_cm": {"start": [1109, 1256, 3390], "top": [740, 1149, 3370], "end": [639, 1042, 3427]}, "note": "The top's unstable mode needs atoms that are held here, so it isn't among these, and the top's zero-point term keeps a mode too many.", "zero_point_energy_to_add_eV": {"barrier": {"H": -0.031, "D": -0.022}, "reverse_barrier": {"H": 0.009, "D": 0.007}, "reaction_energy": {"H": -0.04, "D": -0.028}}}, "rates": {"about": "Estimates as (kT/h) exp(−barrier/kT), with any zero-point term above, and with no entropy or tunnelling. They are for atoms that already lie as at that end, so the supply of a reactant isn't in them. A barrier under 0.15 eV has none, nor has a path with no top between its ends, or an end that is held or that lies over a dip. The isotope ratio is from the harmonic partition functions of the modes above. An error of 0.1 eV is a factor of 18 at 125 °C, and of 6 at 400 °C.", "forward at 125 °C": {"log10_per_second": {"HSE06": -26.1, "HISS": -29.2, "r²SCAN": -25.0, "r²SCAN+rVV10": -24.5, "RPBE": -21.0}, "spread_in_decades": 8.2, "rate_over_that_with_D_for_every_moving_H": 1.2}, "forward at 400 °C": {"log10_per_second": {"HSE06": -9.9, "HISS": -11.8, "r²SCAN": -9.3, "r²SCAN+rVV10": -9.0, "RPBE": -6.9}, "spread_in_decades": 4.9, "rate_over_that_with_D_for_every_moving_H": 1.1}, "reverse at 125 °C": {"log10_per_second": {"HSE06": 2.2, "HISS": 1.3, "r²SCAN": 2.3, "r²SCAN+rVV10": 2.4, "RPBE": 2.9}, "spread_in_decades": 1.6, "rate_over_that_with_D_for_every_moving_H": 1.0}, "reverse at 400 °C": {"log10_per_second": {"HSE06": 6.8, "HISS": 6.3, "r²SCAN": 6.9, "r²SCAN+rVV10": 6.9, "RPBE": 7.2}, "spread_in_decades": 0.9, "rate_over_that_with_D_for_every_moving_H": 1.0}}, "electrons_in_HSE06": {"gap of 4H-SiC, eV": 3.13, "start": {"iao_charges": {"N284": -0.71, "H285": 0.34, "H286": 0.29, "H287": 0.34, "Si171": 1.15, "N189": -1.13}}, "top": {"iao_charges": {"N284": -0.81, "H285": 0.29, "H286": 0.3, "H287": 0.3, "Si171": 1.11, "N189": -1.04}}, "end": {"iao_charges": {"N284": -0.79, "H285": 0.31, "H286": 0.3, "H287": 0.29, "Si171": 1.15, "N189": -1.06}, "localised orbitals over the valence edge of 4H-SiC": [{"eV": -0.48, "spin": "both", "filling": 1.0, "largest_shares": {"N189": 0.35}}]}}, "ends_in_HSE06": {"start": [{"atom": "N284", "bonds_angstrom": {"H286": 1.01, "H287": 1.013, "H285": 1.015, "Si211": 1.869}, "bond_angles_degrees": [104.0, 106.0, 108.0, 109.2, 110.7, 118.0]}, {"atom": "H285", "bonds_angstrom": {"N284": 1.015}}, {"atom": "H286", "bonds_angstrom": {"N284": 1.01}}, {"atom": "H287", "bonds_angstrom": {"N284": 1.013}}, {"atom": "Si171", "bonds_angstrom": {"N189": 1.748, "C153": 1.889, "C155": 1.891, "C156": 1.929}, "bond_angles_degrees": [106.9, 107.2, 107.9, 109.5, 111.0, 114.3]}, {"atom": "N189", "bonds_angstrom": {"Si195": 1.735, "Si171": 1.748, "Si211": 1.828}, "bond_angles_degrees": [108.3, 109.8, 134.3]}], "end": [{"atom": "N284", "bonds_angstrom": {"H285": 1.021, "H286": 1.028, "Si211": 1.865, "Si171": 1.868}, "bond_angles_degrees": [98.7, 102.3, 103.8, 104.2, 105.9, 138.8]}, {"atom": "H285", "bonds_angstrom": {"N284": 1.021}}, {"atom": "H286", "bonds_angstrom": {"N284": 1.028}}, {"atom": "H287", "bonds_angstrom": {"N189": 1.01}}, {"atom": "Si171", "bonds_angstrom": {"C153": 1.848, "C155": 1.866, "N284": 1.868, "C156": 1.903}, "bond_angles_degrees": [92.8, 101.3, 110.7, 111.2, 112.4, 127.1]}, {"atom": "N189", "bonds_angstrom": {"H287": 1.01, "Si195": 1.704, "Si211": 1.827}, "bond_angles_degrees": [113.6, 114.6, 119.5]}]}, "near_atoms_in_HSE06_angstrom": {"start": {"H287": [-0.49, -2.27, 1.04], "N189": [-1.45, -0.17, -0.68], "H285": [-1.77, -3.21, 1.15], "O241": [1.46, -1.41, -0.8], "Si195": [-1.0, 1.44, -0.22], "N284": [-1.37, -2.48, 0.58], "Si211": [-2.39, -0.92, 0.71], "O255": [0.36, 1.95, -0.96], "Si171": [-1.55, -0.29, -2.42], "Si173": [1.43, -1.1, -2.45], "O234": [-2.03, -1.21, 2.33], "O238": [-0.54, 1.48, 1.31], "Si204": [2.05, -2.55, 0.22], "Si174": [0.56, 1.94, -2.58], "H286": [-1.19, -2.85, -0.34], "O278": [-3.02, 0.6, 1.15], "O254": [1.05, -3.11, 1.42], "C155": [-0.3, -1.56, -3.08], "C156": [-1.15, 1.45, -3.15], "N185": [-2.38, 2.43, -0.71], "Si190": [-0.63, 1.92, 2.85], "O243": [0.86, 1.79, 3.45], "O231": [-1.69, 1.0, 3.65], "O282": [-3.83, -1.61, 0.21], "Si205": [-3.69, 1.7, 0.18], "Si168": [-0.92, -3.34, -2.69], "C153": [-3.24, -0.8, -3.07], "H182": [-2.72, -3.99, -0.34], "C181": [-2.55, -3.87, -1.41], "Si207": [0.98, -4.49, 2.28], "Si178": [-3.52, -2.68, -2.66], "O264": [-0.57, -4.96, 2.42]}, "top, those over 0.1 Å from the start": {"H287": [0.0, 0.0, 0.0], "N189": [-0.93, 0.39, -0.02], "H285": [-0.61, -1.79, -0.48], "Si195": [-0.94, 2.07, -0.04], "N284": [-1.6, -1.62, -0.65], "Si211": [-2.28, -0.67, 0.71], "O255": [0.4, 2.36, -0.93], "Si171": [-1.52, -0.44, -2.29], "O234": [-1.85, -1.24, 2.19], "O238": [-0.82, 2.67, 1.44], "H286": [-2.05, -2.52, -0.74], "O278": [-3.05, 0.73, 1.18], "O254": [0.86, -3.08, 1.36], "C156": [-1.14, 1.38, -3.06], "N185": [-2.46, 2.56, -0.73], "Si190": [-0.64, 2.21, 2.98], "O243": [0.89, 1.81, 3.23], "O231": [-1.62, 1.02, 3.48], "O282": [-3.78, -1.47, 0.34], "Si205": [-3.73, 1.8, 0.19], "H182": [-2.51, -4.13, -0.3], "C181": [-2.48, -4.02, -1.39], "Si207": [0.92, -4.4, 2.31], "O264": [-0.56, -4.9, 2.7]}, "end, those over 0.1 Å from the start": {"H287": [0.2, 0.01, 0.76], "N189": [-0.71, 0.44, 0.9], "H285": [-0.54, -1.18, -0.66], "O241": [1.36, -1.4, -0.82], "Si195": [-0.87, 1.95, 0.12], "N284": [-1.53, -1.04, -0.83], "Si211": [-2.21, -0.6, 0.85], "O255": [0.4, 2.12, -0.9], "Si171": [-1.55, -0.36, -2.57], "O234": [-1.98, -1.37, 2.29], "O238": [-0.89, 2.9, 1.43], "Si204": [1.93, -2.56, 0.23], "H286": [-1.92, -1.97, -1.02], "O278": [-3.1, 0.72, 1.23], "O254": [0.84, -3.1, 1.35], "Si190": [-0.67, 2.14, 2.88], "O243": [0.88, 1.77, 3.08], "O231": [-1.66, 0.98, 3.5], "O282": [-3.66, -1.5, 0.32], "H182": [-2.42, -3.84, -0.29], "C181": [-2.39, -3.81, -1.38], "O264": [-0.52, -4.98, 2.72]}}, "run_times": ["r²SCAN relaxation in our DFT code (283 atoms): 42 s on 16 vCPUs (AMD EPYC).", "r²SCAN single point with a search for lower states in our DFT code, 4 runs (283 to 287 atoms): 96 to 257 s each on 16 vCPUs (AMD EPYC, AMD EPYC 9755).", "sketches of the reaction's routes from a model of springs: 3 s on 2 vCPUs (Intel Xeon).", "searches for saddles and their ends with a learned potential, and not DFT (287 atoms): 116 s on one shared H100.", "r²SCAN single point in our DFT code, 2 runs (287 atoms): 48 to 87 s each on 16 vCPUs (AMD EPYC, Intel Xeon).", "r²SCAN relaxation of a reaction's end in our DFT code, 2 runs (287 atoms): 130 to 165 s each on 16 vCPUs (AMD EPYC, AMD EPYC 9755).", "search of the reaction's routes with the learned potential PET-MAD (287 atoms): 1,180 s on 16 vCPUs (AMD EPYC).", "r²SCAN elastic band in our DFT code (287 atoms): 757 s on 16 vCPUs (AMD EPYC).", "HSE06 relaxation in our DFT code (283 atoms): 272 s on 16 vCPUs (AMD EPYC).", "HSE06 single point with a search for lower states in our DFT code (283 atoms): 34 s on one H100.", "HSE06 relaxation of a reaction's end in our DFT code, 2 runs (287 atoms): 377 to 428 s each on 16 vCPUs (AMD EPYC 9755).", "HSE06 elastic band in our DFT code (287 atoms): 2,106 s on 32 vCPUs (AMD EPYC).", "HSE06 single point with a search for lower states in our DFT code, 3 runs (287 atoms): 462 to 1,522 s each on 32 vCPUs (AMD EPYC, Intel Xeon).", "HISS single point with a search for lower states in our DFT code, 3 runs (287 atoms): 486 to 739 s each on 32 vCPUs (AMD EPYC).", "HISS single point with a search for lower states in our DFT code (283 atoms): 56 s on one H200.", "RPBE single point with a search for lower states in our DFT code, 4 runs (283 to 287 atoms): 85 to 128 s each on 16 vCPUs (AMD EPYC, Intel Xeon 6975P-C).", "r²SCAN+rVV10 single point with a search for lower states in our DFT code, 4 runs (283 to 287 atoms): 126 to 190 s each on 16 vCPUs (AMD EPYC, Intel Xeon, Intel Xeon 6975P-C).", "r²SCAN displacements of hydrogen in our DFT code, 3 runs (287 atoms): 189 to 205 s each on 16 vCPUs (AMD EPYC)."]}